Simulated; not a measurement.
{"formula": "Tl2Ag(CO3)2", "space_group": "C2/m", "property": "electric field gradients and quadrupole couplings", "method": {"name": "r²SCAN", "program": "dft", "known_error": "In our tests on 74 crystals, none a known magnet or with a U, 83 quadrupole couplings lay typically 10% from the measured ones, but small ones can be far off, and in four salts with nearly degenerate d orbitals Fe's Mössbauer splittings were mostly 1.6 to 3 times too large."}, "notes": ["The gradients are for atoms at rest. Vzz is the tensor's principal value of largest size. A coupling is the size of eQVzz/h, for the isotope's tabulated quadrupole moment Q (Stone, IAEA, INDC(NDS)-0833, 2021). A site's number counts its element's sites in the structure's order.", "Spin–orbit coupling is left out, which can move the gradients at and beside Tl. In our tests it moved some heavy elements' by next to nothing, and Bi's in Bi₂Se₃ by over half.", "We haven't compared a gradient at Tl with measurement, so the known error doesn't cover it.", "The gradients are those of the magnetic state, whose order, uneven filling of the orbitals or slight distortion can give a site a gradient or an asymmetry that the structure's symmetry forbids. Where it makes a site's atoms differ, the largest is given. An NQR line leaves out the hyperfine field of that order, which would split it.", "The remaining notes are on the crystal's structure and ground state.", "r²SCAN can choose the wrong magnetic order, or give one to a crystal that really has none."], "caution": "Some of these results are doubtful; see the notes after them.", "values": {"sites": {"Tl": {"Vzz_1e21_V_per_m2": -4.8, "asymmetry": 0.59}, "Ag": {"Vzz_1e21_V_per_m2": 6.27, "asymmetry": 0.03}, "C": {"Vzz_1e21_V_per_m2": 2.72, "asymmetry": 0.41}, "O1": {"Vzz_1e21_V_per_m2": -12.2, "asymmetry": 0.73, "Vzz_axis": "along b", "isotope": "17O", "quadrupole_coupling_size_MHz": 7.57, "highest_NQR_line_MHz": 2.09}, "O2": {"Vzz_1e21_V_per_m2": 11.7, "asymmetry": 0.97, "Vzz_axis": "at 17° to its shortest bond (to C)", "isotope": "17O", "quadrupole_coupling_size_MHz": 7.26, "highest_NQR_line_MHz": 1.93}}}, "structure": {"cell": {"a": 11.335, "b": 5.207, "c": 6.585, "beta": 118.05}, "sites": [["Tl", "4i", 0.1845, 0, 0.7053], ["Ag", "2a", 0, 0, 0], ["C", "4i", 0.4897, 0, 0.7725], ["O", "4i", 0.3873, 0, 0.1639], ["O", "8j", 0.0803, 0.2893, 0.2638]], "relaxed_in": "r²SCAN", "starting_structure": "a calculated one from the Alexandria database"}, "ground_state": {"method": "r²SCAN", "program": "dft", "energy_above_hull_meV_per_atom": 26, "magnetic_order": "antiferromagnetic"}, "notes_on_the_results": {"notes": ["By Löwdin's projections, O1's p orbital along the axis of Vzz holds 1.79 electrons, and the two across it 1.51 each on average; O2's p orbital along the axis of Vzz holds 1.42 electrons, and the two across it 1.70 each on average. These counts move charge from anions to cations, so they compare only between sites with like neighbours, and to about 0.03 electron. In our tests such counts followed large changes of a gradient, but not always those of about 10%.", "Where the asymmetry is near 1, Vzz's sign and axis say little.", "The remaining notes are on the crystal's structure and ground state.", "In r²SCAN, a gap as narrow as this crystal's is often half the real one, or less."]}, "run_times": {"this_property": ["r²SCAN single point with electric field gradients (22 atoms, 288 k-points, spin-polarised): 2.5 min on 16 vCPUs (Intel Xeon).", "r²SCAN single point (22 atoms, 288 k-points, spin-polarised): 3.4 min on 16 vCPUs (Intel Xeon).", "Together these used 94 vCPU-minutes."]}}